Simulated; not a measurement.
{"formula": "Rb4Cu3HgF12", "space_group": "Im-3m", "property": "electric field gradients and quadrupole couplings", "method": {"name": "r²SCAN+U (U = 3 eV on Cu)", "program": "dft", "known_error": "In our tests on 74 crystals, none a known magnet or with a U, 83 quadrupole couplings lay typically 10% from the measured ones, but small ones can be far off, and in four salts with nearly degenerate d orbitals Fe's Mössbauer splittings were mostly 1.6 to 3 times too large."}, "notes": ["The gradients are for atoms at rest. Vzz is the tensor's principal value of largest size. A coupling is the size of eQVzz/h, for the isotope's tabulated quadrupole moment Q (Stone, IAEA, INDC(NDS)-0833, 2021). A site's number counts its element's sites in the structure's order.", "Spin–orbit coupling is left out, which can move the gradients at and beside Hg. In our tests it moved some heavy elements' by next to nothing, and Bi's in Bi₂Se₃ by over half.", "The gradients are those of the magnetic state, whose order, uneven filling of the orbitals or slight distortion can give a site a gradient or an asymmetry that the structure's symmetry forbids. Where it makes a site's atoms differ, the largest is given. An NQR line leaves out the hyperfine field of that order, which would split it.", "The remaining notes are on the crystal's structure and ground state.", "In our tests on five chlorides and bromides, the gap in r²SCAN with a U was up to 1.5 eV too narrow. We have tested no fluoride, whose gap may be several eV too narrow.", "r²SCAN+U can choose the wrong magnetic order, or give one to a crystal that really has none."], "caution": "The crystal's structure or ground state is in some doubt; see the notes after the results.", "structure": {"cell": {"a": 8.39}, "sites": [["Rb", "8c", 0.25, 0.25, 0.25], ["Cu", "6b", 0, 0.5, 0.5], ["Hg", "2a", 0, 0, 0], ["F", "12d", 0.25, 0, 0.5], ["F", "12e", 0.2712, 0, 0]], "relaxed_in": "r²SCAN+U (U = 3 eV on Cu)", "starting_structure": "a calculated one from the Alexandria database"}, "values": {"sites": {"Rb": {"Vzz_1e21_V_per_m2": 4.21, "asymmetry": 0.0, "isotope": "87Rb", "quadrupole_coupling_size_MHz": 13.6, "highest_NQR_line_MHz": 6.8}, "Cu": {"Vzz_1e21_V_per_m2": 31.5, "asymmetry": 0.0, "Vzz_axis": "along ⟨100⟩ (towards a neighbouring F)", "isotope": "63Cu", "quadrupole_coupling_size_MHz": 168, "highest_NQR_line_MHz": 83.8}, "Hg": {"Vzz_1e21_V_per_m2": null}, "F1": {"Vzz_1e21_V_per_m2": 9.32, "asymmetry": 0.0}, "F2": {"Vzz_1e21_V_per_m2": 13.8, "asymmetry": 0.0}}}, "ground_state": {"method": "r²SCAN+U", "program": "dft", "energy_above_hull_meV_per_atom": 28, "magnetic_order": "ferrimagnetic", "kind_of_order_is_decided_in_this_method": false}, "notes_on_the_results": {"notes": ["In 10²¹ V/m², Vzz comes out as +0.35 (asymmetry 0.00) at Hg. That isn't given as a value, since this run lacks the harder PAW data that we use for that element.", "Among the atoms of Cu, Vzz lies along 3 different directions.", "By Löwdin's projections, Cu's d orbitals hold 9.14 electrons, and dxy + dx²−y² − (dxz + dyz)/2 − dz² is +0.81, with z along the axis of Vzz. These counts move charge from anions to cations, so they compare only between sites with like neighbours, and to about 0.03 electron. A positive imbalance makes Vzz more positive, but uneven p orbitals, which aren't counted, often outweigh it.", "The remaining notes are on the crystal's structure and ground state.", "The magnetic order is undecided, since the lowest states are too close to rank with confidence.", "The electrons with a U may settle in several states, and this is the lowest that a search found in this cell."]}, "run_times": {"this_property": ["r²SCAN+U single point with electric field gradients (20 atoms, 6×6×6 k-mesh, spin-polarised): 25 s on 16 vCPUs (Intel Xeon).", "r²SCAN+U single point (20 atoms, 6×6×6 k-mesh, spin-polarised): 44 s on 16 vCPUs (Intel Xeon).", "Together these used 18 vCPU-minutes."]}}